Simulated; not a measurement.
{"formula": "Ti2VRu3", "space_group": "P4/mmm", "property": "optical response and colour of a metal", "method": {"name": "r²SCAN", "program": "dft", "known_error": "In our tests on 21 metals, its reflectance near 633 nm missed the measured one by 4 percentage points in the median, but by 19 to 28 in copper, TiN and AuAl₂, and in an earlier test by 38 in VN."}, "notes": ["The spectrum is that of independent particles, without local fields or spin–orbit coupling. The free electrons' damping isn't calculated, but taken as 0.1 eV. The transitions between bands are smeared by 0.1 eV, and their lifetimes, which would smooth peaks and dips, are left out.", "A reflectance is a flat surface's at normal incidence, and the colour is that of its mirror reflection in daylight. They and ε are means over polarisations. The film is free-standing and has that mean ε, and the sunlight is AM1.5G. The sphere is far smaller than the wavelength, and a value for a range is a mean over photon energy. The dip is the lowest clear local minimum from 390 to 750 nm, and its place is only rough.", "These are the figures of the magnetic order that is given, and can change much with that order. The plasma energy and colour can be far off if the moments are false.", "The lowest plasmon is taken as the first energy at which ε₁ rises through zero with an ε₂ under 2, or under 5 if that zero is sharp. The strongest peak of energy loss can lie far higher. Over 8 eV ε₁ often grazes zero, so the plasmon can be many eV wide, and another zero could have counted. Its energy hasn't been tested against measurement."], "caution": "The crystal's structure or ground state is in some doubt; see the notes after the results.", "structure": {"cell": {"a": 3.047, "c": 9.094}, "sites": [["Ti", "2g", 0, 0, 0.3309], ["V", "1a", 0, 0, 0], ["Ru", "1d", 0.5, 0.5, 0.5], ["Ru", "2h", 0.5, 0.5, 0.1634]], "relaxed_in": "r²SCAN", "starting_structure": "a calculated one from the Alexandria database"}, "values": {"unscreened_plasma_energy_of_free_electrons_eV": 3.44, "polarisation_of_plasmon_and_onset": "across c", "lowest_plasmon_eV": 10.92, "interband_onset_eV": null, "reflectance_percent": {"450 nm": 62, "550 nm": 64, "633 nm": 59, "650 nm": 58}, "permittivity_at_633_nm": {"ε1": 26, "ε2": 37}, "dip_in_reflectance": {"wavelength_nm": 400, "reflectance_percent": 60}, "interband_ε2": {"0.5 eV": 35, "0.75 eV": 48, "1 eV": 42, "1.25 eV": 29, "1.5 eV": 27, "2 eV": 38, "3 eV": 30, "5 eV": 14}, "colour_CIELAB": {"L*": 84, "a*": -4, "b*": 0, "C*": 4}, "sunlight_absorbed_by_an_opaque_piece_percent": 40, "daylight_through_a_10_nm_film_percent": 8, "width_of_hyperbolic_range_eV": null, "absorption_of_a_small_sphere_in_water_um2_per_um3": {"400 to 700 nm": 6.4, "700 to 1350 nm": 2.9}, "mean_interband_ε2_from_800_to_2500_nm": 37}, "ground_state": {"method": "r²SCAN", "program": "dft", "energy_above_hull_meV_per_atom": 20, "magnetic_order": "antiferromagnetic"}, "notes_on_the_results": {"notes": ["The free electrons' plasma energy is 3.44 eV (3.6 across c and 3.1 along c). The plasmon is given for light polarised across c, where the crystal conducts best. That polarisation's ε₁ first rises through zero at 0.50 eV, but with an ε₂ of 40 that is too damped to count as a plasmon. The lowest zero that is sharp, or has little loss, is the plasmon at 10.92 eV.", "Up to 8 eV, the mean ε₂ of the transitions between bands has local peaks of 51 at 0.8 eV and 50 at 2.3 eV. For light polarised across c, the ε₂ of the transitions between bands is already over 1 at 0.3 eV, the lowest energy that is looked at, so no onset is given. A clear window, in which it stays under 1 just above the plasmon, is looked for only where the plasmon lies under 5 eV.", "The absorption of a small sphere of it in water has no strong, clear peak between 0.5 and 5 eV, but rises to 28 μm² per μm³ by 5 eV. The sphere's plasmon needs ε₁ near −3.5 and a small ε₂.", "From 0.35 eV to 0.51 eV, ε₁ is negative for one polarisation and positive for another, and that is the widest of several such stretches. But to count as hyperbolic it has to be larger in size than ε₂ in both, and no such range is 0.05 eV wide. Within that stretch it comes nearest at 0.44 eV, where ε is −14 + 44i across c and 24 + 54i along c.", "The order of its spins splits polarisations that the structure makes alike, so its contrast between polarisations and any hyperbolic range may owe something to that order, and aren't given as values.", "The remaining notes are on the crystal's structure and ground state.", "DFT often gives a metal weak moments that the real one lacks, so this one's may not be real."]}, "run_times": {"this_property": ["r²SCAN single point with independent-particle optics (12 atoms, 512 k-points, 199 bands, k·p interpolation between the k-points, spin-polarised): 3.4 min on 16 vCPUs (AMD EPYC)."]}}